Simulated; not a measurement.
{"formula": "LaMgGa2", "space_group": "Pnma", "property": "optical response and colour of a metal", "method": {"name": "r²SCAN", "program": "dft", "known_error": "In our tests on 21 metals, its reflectance near 633 nm missed the measured one by 4 percentage points in the median, but by 19 to 28 in copper, TiN and AuAl₂, and in an earlier test by 38 in VN."}, "notes": ["The spectrum is that of independent particles, without local fields or spin–orbit coupling. The free electrons' damping isn't calculated, but taken as 0.1 eV. The transitions between bands are smeared by 0.1 eV, and their lifetimes, which would smooth peaks and dips, are left out.", "A reflectance is a flat surface's at normal incidence, and the colour is that of its mirror reflection in daylight. They and ε are means over polarisations. The film is free-standing and has that mean ε, and the sunlight is AM1.5G. The sphere is far smaller than the wavelength, and a value for a range is a mean over photon energy.", "r²SCAN misplaces the f levels of La, so the transitions from or to them are unreliable.", "The lowest plasmon is taken as the first energy at which ε₁ rises through zero with an ε₂ under 2, or under 5 if that zero is sharp. The strongest peak of energy loss can lie far higher. Over 8 eV ε₁ often grazes zero, so the plasmon can be many eV wide, and another zero could have counted. Its energy hasn't been tested against measurement."], "structure": {"cell": {"a": 7.311, "b": 4.418, "c": 11.692}, "sites": [["La", "4c", 0.1363, 0.25, 0.1423], ["Mg", "4c", 0.1344, 0.25, 0.4423], ["Ga", "4c", 0.0325, 0.25, 0.6675], ["Ga", "4c", 0.1833, 0.25, 0.8573]], "relaxed_in": "r²SCAN", "starting_structure": "a calculated one from the Alexandria database"}, "values": {"unscreened_plasma_energy_of_free_electrons_eV": 3.35, "least_unscreened_plasma_energy_over_polarisations_eV": 2.46, "polarisation_of_plasmon_and_onset": "along a", "lowest_plasmon_eV": 12.39, "interband_onset_eV": null, "reflectance_percent": {"450 nm": 51, "550 nm": 52, "633 nm": 51, "650 nm": 50}, "permittivity_at_633_nm": {"ε1": 4.6, "ε2": 21}, "interband_ε2": {"0.5 eV": 47, "0.75 eV": 29, "1 eV": 19, "1.25 eV": 21, "1.5 eV": 19, "2 eV": 21, "3 eV": 13, "5 eV": 9.3}, "colour_CIELAB": {"L*": 77, "a*": -1, "b*": 0, "C*": 1}, "sunlight_absorbed_by_an_opaque_piece_percent": 47, "daylight_through_a_10_nm_film_percent": 23, "width_of_hyperbolic_range_eV": 0.0, "absorption_of_a_small_sphere_in_water_um2_per_um3": {"400 to 700 nm": 15, "700 to 1350 nm": 6.1}, "mean_interband_ε2_from_800_to_2500_nm": 25}, "ground_state": {"method": "r²SCAN", "program": "dft", "energy_above_hull_meV_per_atom": 29, "magnetic_order": "none"}, "notes_on_the_results": {"notes": ["The free electrons' plasma energy is 3.35 eV (3.8 along a, 3.7 along b and 2.5 along c). The plasmon is given for light polarised along a, where the crystal conducts best. That polarisation's ε₁ first rises through zero at 1.27 eV, but with an ε₂ of 17 that is too damped to count as a plasmon. The lowest zero that is sharp, or has little loss, is the plasmon at 12.39 eV.", "For light polarised along a, the ε₂ of the transitions between bands is already over 1 at 0.3 eV, the lowest energy that is looked at, so no onset is given. A clear window, in which it stays under 1 just above the plasmon, is looked for only where the plasmon lies under 5 eV.", "At 633 nm, by axis, ε is 4.2 + 22i along a, 2.5 + 14i along b and 7.0 + 27i along c. Depending on the polarisation, it reflects 52% along a, 45% along b and 55% along c, a contrast of 10 points.", "The absorption of a small sphere of it in water has no strong, clear peak between 0.5 and 5 eV, but rises to 58 μm² per μm³ by 5 eV. The sphere's plasmon needs ε₁ near −3.5 and a small ε₂.", "From 2.22 eV to 2.80 eV, ε₁ is negative for one polarisation and positive for another, and that is the widest of several such stretches. But to count as hyperbolic it has to be larger in size than ε₂ in both, and no such range is 0.05 eV wide. Within that stretch it comes nearest at 2.42 eV, where ε is −0.71 + 19i along a, 2.4 + 16i along b and −2.9 + 20i along c."]}, "run_times": {"this_property": ["r²SCAN single point with independent-particle optics (16 atoms, 168 k-points, 84-point k-mesh for the optics, 250 bands, k·p interpolation between the k-points): 82 s on 16 vCPUs (Intel Xeon)."]}}